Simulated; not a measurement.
{"formula": "MgSc2HfS6", "space_group": "R3", "property": "Seebeck coefficient against doping and temperature", "of": {"carriers": "electrons"}, "method": {"name": "Boltzmann equation at a constant relaxation time, on HSE06's bands with spin–orbit coupling, as our own script fitted them to its levels and r²SCAN's", "program": "The DFT code and BoltzTraP2 26.3.1", "known_error": "In our only tests with gaps over 1 eV in r²SCAN, on three oxides and TiCoSb, whose gaps reach 2.2 eV, it fell short of all 14 measured coefficients, typically by a third."}, "notes": ["BoltzTraP2 interpolated the bands from 354 k-points that symmetry leaves distinct, and misses further points near the edges by about 1 meV.", "Each mass is that of one parabolic band with as many electrons and the same conductivity or Seebeck coefficient.", "The values without an axis are for grains of all orientations side by side.", "While one sign of carrier conducts, the coefficient depends on how the relaxation time changes with energy, and not on its length. The second set of values has scattering in proportion to the density of states, which in doped crystals missed measurements by more, nearly always falling short, and sometimes had the wrong sign.", "Doping only moves the Fermi level in the static crystal's bands, which is crude at 10²¹ per cm³. Phonon drag and polarons are left out, and whether the crystal can be so doped or so heated isn't calculated.", "The remaining notes are on the crystal's structure and ground state.", "The gap in r²SCAN is typically 20 to 30% too narrow, by our tests."], "caution": "Some of these results are doubtful; see the notes after them.", "values": {"net_doping_per_cm3": [1e+18, 1e+19, 1e+20, 1e+21], "seebeck_coefficient_microvolt_per_K": {"300 K": [-631, -433, -242, -94], "600 K": [-736, -538, -342, -162], "900 K": [-787, -589, -392, -201]}, "seebeck_coefficient_with_scattering_by_density_of_states_microvolt_per_K": {"300 K": [-562, -364, -173, -21], "600 K": [-665, -467, -272, -105], "900 K": [-734, -536, -340, -162]}, "seebeck_coefficient_by_axis_microvolt_per_K": {"a": {"300 K": [-633, -435, -244, -95], "600 K": [-735, -537, -341, -160], "900 K": [-785, -587, -389, -198]}, "c": {"300 K": [-620, -422, -230, -90], "600 K": [-740, -542, -346, -176], "900 K": [-800, -602, -404, -217]}}, "conductivity_over_relaxation_time_1e18_per_ohm_m_s": {"300 K": [0.027, 0.27, 2.6, 19], "600 K": [0.019, 0.19, 1.8, 15], "900 K": [0.015, 0.15, 1.5, 13]}, "conductivity_over_relaxation_time_by_axis_1e18_per_ohm_m_s": {"a": {"300 K": [0.034, 0.34, 3.3, 25], "600 K": [0.024, 0.24, 2.3, 20], "900 K": [0.019, 0.19, 1.8, 17]}, "c": {"300 K": [0.013, 0.13, 1.3, 8.2], "600 K": [0.0088, 0.088, 0.86, 7.2], "900 K": [0.0073, 0.073, 0.73, 6.7]}}, "fermi_level_above_the_conduction_band_bottom_eV": {"300 K": [-0.13, -0.07, 0.0, 0.09], "600 K": [-0.32, -0.2, -0.08, 0.06], "900 K": [-0.54, -0.36, -0.18, 0.02]}, "conductivity_mass_in_electron_masses": {"300 K": [1.0, 1.1, 1.1, 1.5], "600 K": [1.5, 1.5, 1.5, 1.8], "900 K": [1.9, 1.9, 1.9, 2.1]}, "seebeck_mass_in_electron_masses": {"300 K": [2.9, 2.9, 2.9, 3.4], "600 K": [3.3, 3.3, 3.3, 3.4], "900 K": [3.2, 3.2, 3.2, 3.2]}, "highest_power_factor_over_relaxation_time_1e10_W_per_m_K2_s": {"300 K": 19, "600 K": 41, "900 K": 54}, "doping_at_that_power_factor_per_cm3": {"300 K": 4e+20, "600 K": 1e+21, "900 K": 1e+21}, "seebeck_coefficient_at_that_power_factor_microvolt_per_K": {"300 K": -146, "600 K": -165, "900 K": -201}, "gap_of_these_bands_eV": 2.6}, "structure": {"cell": {"a": 6.434, "c": 17.585}, "sites": [["Mg", "3a", 0, 0, 0], ["Sc", "3a", 0, 0, 0.195], ["Sc", "3a", 0, 0, 0.6977], ["Hf", "3a", 0, 0, 0.5061], ["S", "9b", 0.009, 0.3179, 0.1008], ["S", "9b", 0.0296, 0.6725, 0.2673]], "relaxed_in": "r²SCAN", "starting_structure": "a calculated one from the Alexandria database"}, "ground_state": {"method": "r²SCAN", "program": "dft", "energy_above_hull_meV_per_atom": 51, "magnetic_order": "none"}, "notes_on_the_results": {"notes": ["The bands are r²SCAN's, corrected by a fit to HSE06's own levels at 36 k-points. Near the edges the fit misses a point that is left out of it by about 3 meV, on average.", "The bands have a gap of 2.60 eV, against a gap of 2.01 eV in r²SCAN with spin–orbit coupling.", "Within 0.3 eV of their bottom, the conduction bands have minima at the zone-boundary point k = (0, 0.5, 1) (3 valleys), at a point near k = (0.67, −0.31, 0.06) (2 valleys, in one spin–orbit branch, 0.16 eV higher) and at a point near k = (0.67, −0.29, 0.08) (6 valleys, in one spin–orbit branch, 0.22 eV higher). Here k is in the reciprocal axes of the conventional cell. Valleys with a barrier of under 15 meV between them count as one. Where the coupling parts the spins, a valley that is named for a point may lie beside it.", "The highest power factor is sought among the dopings of 10¹⁷ to 10²¹ per cm³ that give the coefficient the carriers' own sign, and leave the Fermi level within 0.5 eV of the gap. At 900 K it is still rising at one of those limits."]}, "run_times": {"this_property": ["r²SCAN+SOC single point with band energies, 7 runs (10 atoms, 4×4×4 k-mesh): from 8 s (bands at 32 k-points) to 52 s (bands at 105 k-points) on 16 vCPUs, summing to 3.0 min.", "Gaussian-process model of a hybrid's correction to the bands, 3 runs: 3 to 4 s each on 4 vCPUs (Intel Xeon), summing to 10 s.", "HSE06+SOC single point with band energies, 2 runs (10 atoms, 25 k-points, light settings): 1.9 min (bands at 18 k-points) and 4.4 min (bands at 13 k-points) on 16 vCPUs.", "BoltzTraP2, band interpolation and Boltzmann transport (10 atoms, 20 bands, 354 irreducible k-points): 10 s on 4 vCPUs (Intel Xeon).", "BoltzTraP2, band interpolation and search for valleys (10 atoms, 20 bands, 354 irreducible k-points): 5 s on 4 vCPUs (Intel Xeon).", "Together these used 2.5 vCPU-hours."]}}